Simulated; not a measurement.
{"formula": "LiGdRhSb", "space_group": "F-43m", "property": "magnetic ordering temperature, exchange couplings and magnons", "method": {"name": "r²SCAN fit to collinear orders' energies, with a classical Monte Carlo", "program": "The DFT code and UppASD 6.0.2", "known_error": "Our tests had too few crystals with such spins to give its error."}, "notes": ["The couplings are from the energies of collinear orders, with the relaxed crystal held. 12 runs were made, in cells of up to 16 atoms. The k-meshes have 72 to 108 points.", "The magnons are from linear spin-wave theory without anisotropy.", "The Curie–Weiss temperature is much rougher than an ordering temperature, and can have the wrong sign where couplings compete.", "A coupling's neighbours are the number of such pairs that an atom of its first site has, on average.", "With the same couplings, quantum spins S would have mean-field and Curie–Weiss temperatures (S + 1)/S times as large as these classical ones.", "The model leaves out the spins' dipolar energy, which matters where they order at a few kelvin.", "The values leave out spin–orbit coupling.", "The remaining notes are on the crystal's structure and ground state.", "r²SCAN can choose the wrong magnetic order, or give one to a crystal that really has none."], "caution": "Some of these results are doubtful; see the notes after them.", "values": {"neel_temperature_K": 3.5, "mean_field_temperature_K": 8.3, "curie_weiss_temperature_K": -14, "model_keeps_the_order": true, "magnon_bandwidth_meV": 1.2, "fastest_magnon_speed_km_per_s": 0.68, "slowest_magnon_speed_km_per_s": 0.17, "mean_spins_with_what_they_induce_μB": {"Gd": 7.0}, "chief_couplings": [{"pair": "Gd–Gd", "distance_Å": 4.71, "neighbours": 12, "spins": "half opposed", "J_meV": -0.36}, {"pair": "Gd–Gd", "distance_Å": 6.66, "neighbours": 6, "spins": "opposed", "J_meV": -0.36}, {"pair": "Gd–Gd", "distance_Å": 8.15, "neighbours": 24, "spins": "half opposed", "J_meV": 0.12}]}, "structure": {"cell": {"a": 6.657}, "sites": [["Li", "4a", 0, 0, 0], ["Gd", "4c", 0.25, 0.25, 0.25], ["Rh", "4b", 0.5, 0.5, 0.5], ["Sb", "4d", 0.75, 0.75, 0.75]], "relaxed_in": "r²SCAN", "starting_structure": "a calculated one from the Alexandria database"}, "ground_state": {"method": "r²SCAN", "program": "dft", "energy_above_hull_meV_per_atom": 46, "magnetic_order": "antiferromagnetic"}, "notes_on_the_results": {"notes": ["They are fitted to E = −Σ J e·e over pairs of unit vectors, so a positive J favours parallel spins. There are 3 couplings, out to 8.2 Å, which take in those of longer bonds. The fit misses the energies by 0.14 meV per spin, where those energies span 3.0 meV per spin. So large a misfit could hide weak couplings that matter, so the results are rough.", "All of one atom's couplings add up to: Gd +2.16 meV. In such a sum each counts as positive where it favours this order. In the model, parallel spins lie 2.9 meV per spin above this order, with the structure held.", "In the model this order is stable against every small turn, so no spiral, canting or other order lies lower.", "Couplings that oppose this order cancel 63% of those that favour it. The Monte Carlo's figure is sensitive to errors in that share.", "The remaining notes are on the crystal's structure and ground state.", "Without spin–orbit coupling, a narrow gap in r²SCAN of a compound of Sb, Te, Hg or Tl can be too wide as well as too narrow."]}, "run_times": {"this_property": ["r²SCAN single point, 12 runs (spin-polarised): from 15 s (8 atoms, 108 k-points) to 64 s (16 atoms, 72 k-points) on 4 vCPUs (Intel Xeon), summing to 7.1 min.", "UppASD, classical Heisenberg Monte Carlo temperature scan with the model's ground state and spin waves (2 spins and 42 couplings per cell, supercells of some thousands of spins): 16 s on 16 vCPUs (Intel Xeon).", "Together these used 33 vCPU-minutes."]}}